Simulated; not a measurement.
{"formula": "HfZn2Sn", "space_group": "P4/mmm", "property": "electron–phonon coupling and superconductivity", "method": {"name": "Harmonic phonons and their coupling to the electrons by linear response in r²SCAN, without spin–orbit coupling, and then the isotropic Eliashberg equations, with an assumed μ* of 0.13, the conventional value (arXiv:cond-mat/9604124), which we take at the phonons' root mean square energy", "program": "dft", "known_error": "In our tests on 39 superconductors it gave 0.3 to 5.5 times the measured transition temperature, and typically 1.3 times, on 20 its λ was typically 1.5 times the value inferred from experiment, and a few metals that hardly superconduct, or don't, got transitions of up to 12 K."}, "notes": ["The mesh of phonons stands for a supercell 12 Å wide. The electrons' smearing of 0.4 eV, with which the phonons were calculated, can hide a weak charge-density wave. For the sums over the Fermi surface, the phonons and their coupling were interpolated onto a much denser mesh.", "A transition temperature of zero means that none was found down to 0.1 K.", "The remaining notes are on the crystal's structure and ground state.", "r²SCAN puts grey tin, the reference for Sn, about 0.1 eV per atom too far below white tin, the metal (against the real difference in Mehl et al., arXiv:2010.07168). So a metal's formation energy can be about 0.1 eV too high for each Sn atom, as our fit to measured intermetallics also finds, with a wide scatter. That changes its energy above the hull only where elemental Sn is a competing phase."], "caution": "Some of these results are doubtful; see the notes after them.", "values": {"electron_phonon_coupling_lambda": 0.34, "lambda_by_the_element_that_moves": {"Hf": 0.11, "Zn": 0.15, "Sn": 0.08}, "three_lowest_branches_share_of_lambda_percent": 40, "most_strongly_coupled_share_of_the_zone_that_gives_half_of_lambda_percent": 42, "superconducting_temperature_K": 0.0, "superconducting_temperature_at_other_mu_star_K": {"0.10": 0.17, "0.16": 0}, "superconducting_temperature_anisotropic_K": 0.0, "sommerfeld_coefficient_with_phonon_enhancement_mJ_per_K2_per_mol_of_formula_units": 3.8, "states_of_both_spins_at_fermi_level_per_eV_per_atom": 0.3, "plasma_energy_eV": 5.9, "root_mean_square_fermi_speed_1e6_m_per_s": 0.89, "coupling_weighted_logarithmic_mean_phonon_energy_meV": 13, "coupling_weighted_root_mean_square_phonon_energy_meV": 15, "lambda_times_mean_square_phonon_energy_meV2": 75, "phonon_energy_below_which_half_of_lambda_lies_meV": 14, "highest_phonon_energy_meV": 26}, "structure": {"cell": {"a": 4.155, "c": 4.122}, "sites": [["Hf", "1a", 0, 0, 0], ["Zn", "2e", 0, 0.5, 0.5], ["Sn", "1c", 0.5, 0.5, 0]], "relaxed_in": "r²SCAN", "starting_structure": "a calculated one from the Alexandria database"}, "ground_state": {"method": "r²SCAN", "program": "dft", "energy_above_hull_meV_per_atom": 13, "magnetic_order": "none"}, "notes_on_the_results": {"notes": ["With an eighth of the points on the mesh for the Fermi surface, λ comes out within 1%. The full mesh's density of states is within 3% of the converged one. The phonons' own mesh wasn't refined. The phonons were calculated directly at none of the wavevectors that would double the primitive cell, so an instability there could be missed."]}, "run_times": {"this_property": ["r²SCAN single point (4 atoms, 128 k-points): 5 s on 4 vCPUs (Intel Xeon).", "r²SCAN relaxation (4 atoms, 588 k-points, 4 steps): 13 s on 4 vCPUs (Intel Xeon).", "r²SCAN relaxation (4 atoms, 2,816 k-points, 4 steps): 10 s on 16 vCPUs (Intel Xeon).", "r²SCAN DFPT electron–phonon coupling with its ground state, Boltzmann resistivity and Eliashberg equations (4 atoms, 9×9×9 k-mesh, 3×3×3 q-mesh, 20×20×20 fine k- and q-mesh): 3.9 min on 60 vCPUs (Intel Xeon).", "Together these used 4.0 vCPU-hours."]}}